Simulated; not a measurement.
{"material": "amorphous SiO₂/largely crystalline HfO₂ with an oxide layer of 50% Al and 50% In", "family": "dipole layers between amorphous silica and largely crystalline hafnia", "design": {"dopant": "Al", "codopant": "In", "share": 50}, "added_cations_1e14_per_cm2": {"Al": 3.63, "In": 3.63}, "method": "Learned potentials made this structure. NEP89 quenched the two films, and PET-MAD relaxed them, and then, with every mass set to 25 u, melted the middle of the stack at 5000 K, held it at 3200 K for 4.5 ps, cooled it to 1400 K in 9 ps and then to 100 K, and relaxed it. r²SCAN at 500 eV (PAW, Γ point, dipole correction) then relaxed it for up to 12 steps, towards 0.12 eV/Å. Atoms tagged 0 stayed where the potentials put them, and those tagged 2 moved as one body. The undoped stacks' and crystalline oxides' values were calculated beforehand in the DFT code, with the same PAW files. A threshold shift is the vacuum step of a blank, which is the same stack with a layer of HfO₂, less this stack's.", "check_against_measurements": "This method missed its check: for six elements, differences between mean shifts were 0.32 V off, where 0.25 was allowed and predicting no change gives 0.44. That supports a large change's direction, and not its size. The other quantities are unchecked. Measured with Al alone, in other stacks: +40 mV for each 10¹⁴/cm² (Suarez-Segovia et al., IEEE Electron Device Letters), and +0.12 V for 0.56 nm of its oxide (Zheng et al., IEEE Transactions on Electron Devices, 2022). No measured shift was compared for In.", "limits": "There is no silicon channel, gate metal or fixed charge, and the layer was put at the interface by hand. The potentials have no explicit long-range electrostatics. PET-MAD's energies favour large dipoles more than r²SCAN's do, so it probably exaggerates differences between layers. The slab's free faces can set its gap. The melt's height is fixed by an assumed volume for each oxide, which the added thickness mostly repeats.", "note": "This is one small glass. Its step scatters from glass to glass by 0.6 to 1.2 V, depending on the layer, so only the mean of many is a prediction. A state's shares are as the DFT code divides it among the atoms, and another division would give other shares.", "zero_of_the_shifts": "The blank only adds HfO₂ to HfO₂, which should shift nothing, yet its vacuum step lies 0.26 ± 0.05 V from that of the stack with no layer, for an unknown cause. So the zero of these shifts is unsure by about that much, and those from the blank were mostly more negative than the measured ones.", "threshold_shift_of_all_cells_V": {"mean": 0.037, "standard_error": 0.075, "cells": 128, "mean_from_the_stack_with_no_layer": 0.302}, "r2SCAN": {"vacuum_step_hafnia_less_silica_eV": -2.86, "slab_gap_eV": 2.963, "highest_filled_state_shares": {"O": 0.95, "Si": 0.03, "Hf": 0.0, "Al": 0.0, "In": 0.01}, "lowest_empty_state_shares": {"O": 0.42, "Si": 0.0, "Hf": 0.58, "Al": 0.0, "In": 0.0}, "threshold_shift_V": 1.158, "largest_force_left_eV_per_angstrom": 0.082, "dopants": {"Al": {"effective_coordination_number": 4.51, "oxygen_bond_angstrom": 1.842, "share_of_its_oxygens_on_Si": 0.11, "share_of_its_oxygens_on_Hf": 0.89}, "In": {"effective_coordination_number": 4.66, "oxygen_bond_angstrom": 2.136, "share_of_its_oxygens_on_Si": 0.41, "share_of_its_oxygens_on_Hf": 0.65}}, "Si_O_Si_bridges": 43, "oxygens_on_one_Si": 10, "O_O_bonds": 0}, "structure_from_the_learned_potentials": {"cell_angstrom": [10.5, 10.5, 28.0], "elements": "O O O O O Si Si Si Si O Si Si O O O O O O O O Si Si O O Si Si O O O O Si O O Si Si O O Si O O Si Si Si Si O Si O O O O O O Si Si O O O Si O O O O O Si O O O O O Si O O Hf O Hf Hf Hf Hf O O O O O O O O O O O Hf O O O O O O O O O O O O O O Hf Hf Hf O O O O O Hf Hf Hf O O O O O Hf Hf Hf Hf Hf Hf O Hf O Hf Hf O O O O O Hf Hf O O Hf O O O Al Al In O In In O O O Al Al O O O O In O O O O", "tags": "01101001111001001110010101100011110000111111101110000111000000000011100122111121112121122122212112121221121221212121121212212222112211112122211211111111111111111111", "positions_angstrom": [[1.5, 6.109, 8.375], [0.285, 10.345, 10.934], [8.353, 1.284, 11.968], [9.453, 1.032, 5.049], [0.274, 8.158, 12.293], [4.208, 8.184, 6.054], [9.647, 2.476, 5.844], [10.389, 4.282, 11.109], [10.171, 8.819, 10.955], [4.365, 10.499, 10.972], [7.327, 4.444, 9.395], [3.072, 6.487, 8.242], [7.533, 4.379, 7.745], [1.869, 6.31, 14.317], [8.498, 3.562, 5.43], [2.8, 2.696, 7.368], [2.064, 1.34, 9.549], [1.809, 3.801, 14.396], [5.934, 7.459, 10.982], [9.347, 2.106, 7.407], [7.524, 4.675, 6.158], [0.987, 5.044, 13.713], [7.769, 8.031, 7.487], [9.152, 4.138, 12.099], [6.704, 9.218, 7.517], [0.087, 6.648, 8.801], [6.439, 3.638, 12.622], [3.265, 4.152, 5.283], [8.193, 6.123, 5.774], [9.105, 8.671, 5.247], [1.107, 1.266, 10.847], [2.161, 1.178, 12.089], [8.99, 0.718, 9.542], [3.79, 1.123, 12.031], [9.963, 10.041, 5.56], [0.976, 9.902, 5.041], [5.645, 8.907, 6.332], [2.952, 1.328, 8.232], [6.488, 1.175, 10.121], [0.354, 2.718, 10.804], [7.523, 7.212, 11.123], [4.438, 6.828, 11.196], [8.0, 1.635, 10.46], [5.286, 3.894, 11.5], [8.527, 8.488, 10.841], [2.338, 2.895, 5.811], [4.284, 2.62, 11.598], [3.655, 6.718, 9.767], [7.721, 5.903, 10.099], [3.351, 7.867, 7.407], [0.69, 3.065, 5.679], [9.98, 10.101, 7.182], [4.397, 5.188, 5.922], [5.347, 0.136, 9.678], [5.93, 9.283, 8.975], [4.54, 5.311, 11.856], [5.934, 4.643, 5.718], [2.359, 10.478, 5.656], [3.961, 5.355, 7.49], [3.424, 9.337, 5.234], [2.252, 0.192, 7.288], [2.692, 1.472, 5.061], [4.458, 0.77, 8.496], [8.807, 7.499, 6.38], [10.143, 7.243, 7.244], [4.354, 6.725, 5.307], [0.207, 8.003, 9.658], [10.202, 5.316, 9.789], [5.822, 4.122, 9.957], [9.003, 0.622, 7.964], [7.481, 0.161, 7.534], [3.763, 7.758, 12.341], [3.931, 4.956, 22.531], [5.081, 3.205, 22.955], [9.211, 10.249, 16.34], [4.236, 1.447, 19.17], [9.17, 4.952, 16.243], [1.372, 6.738, 17.509], [10.331, 3.214, 22.959], [5.59, 8.171, 17.58], [7.408, 6.529, 15.478], [3.187, 3.092, 19.038], [2.639, 3.212, 22.906], [5.665, 5.305, 17.496], [5.402, 4.956, 21.142], [7.758, 1.066, 17.165], [5.965, 3.532, 19.28], [5.4, 8.458, 21.139], [10.328, 10.214, 22.954], [4.37, 8.647, 14.019], [7.886, 10.212, 22.905], [7.928, 8.462, 20.948], [5.402, 1.459, 21.137], [5.152, 1.58, 17.412], [2.636, 10.209, 22.902], [0.74, 6.928, 19.371], [5.705, 10.19, 19.252], [2.68, 1.464, 20.947], [9.396, 8.782, 14.641], [2.678, 8.463, 20.942], [0.606, 0.352, 16.846], [5.078, 10.208, 22.952], [5.076, 6.706, 22.954], [2.733, 1.317, 15.779], [6.148, 10.179, 17.087], [1.266, 10.214, 21.429], [2.337, 9.867, 16.557], [7.929, 4.96, 20.95], [10.327, 6.711, 22.955], [2.814, 8.13, 17.747], [7.884, 6.715, 22.905], [6.251, 8.747, 13.795], [6.52, 3.208, 21.43], [6.608, 2.799, 16.595], [1.27, 3.215, 21.431], [3.144, 10.415, 18.588], [7.372, 6.61, 19.236], [7.931, 1.464, 20.949], [7.454, 9.192, 16.013], [7.888, 3.212, 22.906], [4.102, 4.842, 18.866], [3.929, 8.457, 22.528], [9.179, 8.461, 22.533], [9.176, 7.608, 19.123], [6.516, 6.708, 21.43], [9.182, 4.961, 22.534], [2.635, 6.713, 22.898], [3.934, 1.458, 22.53], [0.181, 3.872, 16.633], [0.757, 8.077, 14.186], [6.517, 10.21, 21.429], [0.15, 8.463, 21.143], [9.693, 6.452, 17.482], [7.99, 4.045, 17.634], [4.563, 6.846, 15.22], [2.838, 5.332, 17.302], [9.183, 1.463, 22.534], [4.262, 8.538, 19.083], [0.152, 1.467, 21.143], [2.68, 4.958, 20.945], [1.265, 6.712, 21.426], [4.27, 6.654, 19.612], [2.332, 9.233, 14.523], [0.15, 4.962, 21.141], [7.031, 4.933, 18.775], [7.719, 8.09, 14.506], [3.519, 4.931, 15.264], [4.289, 0.624, 13.484], [7.842, 5.003, 13.367], [0.862, 2.204, 15.634], [4.776, 3.286, 15.447], [1.043, 4.965, 12.096], [6.3, 1.335, 15.122], [4.413, 1.387, 15.128], [5.88, 6.785, 16.451], [7.848, 3.675, 15.062], [7.85, 6.925, 12.73], [8.18, 3.161, 9.906], [0.852, 8.219, 16.293], [7.833, 1.873, 13.773], [9.525, 1.271, 14.939], [4.475, 9.987, 15.88], [10.008, 5.459, 14.358], [9.155, 9.223, 18.2]]}, "structure_after_r2SCAN": {"cell_angstrom": [10.5, 10.5, 28.0], "elements": "O O O O O Si Si Si Si O Si Si O O O O O O O O Si Si O O Si Si O O O O Si O O Si Si O O Si O O Si Si Si Si O Si O O O O O O Si Si O O O Si O O O O O Si O O O O O Si O O Hf O Hf Hf Hf Hf O O O O O O O O O O O Hf O O O O O O O O O O O O O O Hf Hf Hf O O O O O Hf Hf Hf O O O O O Hf Hf Hf Hf Hf Hf O Hf O Hf Hf O O O O O Hf Hf O O Hf O O O Al Al In O In In O O O Al Al O O O O In O O O O", "tags": "01101001111001001110010101100011110000111111101110000111000000000011100122111121112121122122212112121221121221212121121212212222112211112122211211111111111111111111", "positions_angstrom": [[1.5, 6.109, 8.375], [0.285, 10.387, 10.906], [8.372, 1.272, 11.924], [9.453, 1.032, 5.049], [0.233, 8.114, 12.103], [4.208, 8.184, 6.054], [9.647, 2.476, 5.844], [10.372, 4.33, 11.028], [10.147, 8.874, 10.816], [4.343, 10.516, 10.96], [7.301, 4.472, 9.369], [3.072, 6.487, 8.242], [7.533, 4.379, 7.745], [1.777, 6.414, 14.28], [8.498, 3.562, 5.43], [2.8, 2.696, 7.368], [2.074, 1.359, 9.547], [1.85, 3.896, 14.186], [5.911, 7.465, 10.951], [9.347, 2.106, 7.407], [7.524, 4.675, 6.158], [0.968, 5.133, 13.568], [7.769, 8.031, 7.487], [9.158, 4.155, 12.056], [6.704, 9.218, 7.517], [0.09, 6.676, 8.757], [6.445, 3.718, 12.535], [3.265, 4.152, 5.283], [8.193, 6.123, 5.774], [9.105, 8.671, 5.247], [1.095, 1.314, 10.821], [2.146, 1.238, 12.07], [8.988, 0.738, 9.535], [3.77, 1.182, 11.972], [9.963, 10.041, 5.56], [0.976, 9.902, 5.041], [5.645, 8.907, 6.332], [2.952, 1.328, 8.232], [6.47, 1.179, 10.118], [0.353, 2.768, 10.748], [7.516, 7.296, 10.992], [4.412, 6.851, 11.168], [7.98, 1.648, 10.432], [5.258, 3.948, 11.45], [8.499, 8.569, 10.653], [2.338, 2.895, 5.811], [4.261, 2.674, 11.533], [3.646, 6.704, 9.757], [7.7, 5.943, 10.038], [3.351, 7.867, 7.407], [0.69, 3.065, 5.679], [9.98, 10.101, 7.182], [4.397, 5.188, 5.922], [5.341, 0.133, 9.669], [5.933, 9.28, 8.979], [4.495, 5.345, 11.884], [5.934, 4.643, 5.718], [2.359, 10.478, 5.656], [3.961, 5.355, 7.49], [3.424, 9.337, 5.234], [2.252, 0.192, 7.288], [2.692, 1.472, 5.061], [4.458, 0.77, 8.496], [8.807, 7.499, 6.38], [10.143, 7.243, 7.244], [4.354, 6.725, 5.307], [0.221, 8.072, 9.542], [10.14, 5.358, 9.723], [5.778, 4.198, 9.915], [9.003, 0.622, 7.964], [7.481, 0.161, 7.534], [3.712, 7.819, 12.254], [3.867, 4.93, 22.087], [5.017, 3.179, 22.512], [9.318, 10.37, 16.112], [4.17, 1.405, 18.789], [9.183, 5.028, 16.041], [1.347, 6.705, 17.017], [10.267, 3.188, 22.516], [5.673, 8.158, 17.231], [7.496, 6.594, 15.162], [3.234, 3.106, 18.65], [2.575, 3.186, 22.463], [5.838, 5.278, 17.147], [5.338, 4.93, 20.698], [7.794, 1.126, 16.996], [6.057, 3.486, 18.852], [5.337, 8.432, 20.696], [10.264, 10.187, 22.511], [4.433, 8.841, 13.813], [7.822, 10.186, 22.461], [7.864, 8.435, 20.504], [5.338, 1.433, 20.693], [5.118, 1.592, 17.069], [2.572, 10.183, 22.458], [0.777, 6.88, 18.913], [5.67, 10.192, 18.87], [2.616, 1.438, 20.504], [9.452, 9.028, 14.319], [2.615, 8.437, 20.499], [0.661, 0.534, 16.716], [5.014, 10.182, 22.508], [5.012, 6.68, 22.511], [2.771, 1.424, 15.647], [6.228, 10.217, 16.759], [1.203, 10.188, 20.986], [2.317, 9.946, 16.308], [7.866, 4.934, 20.506], [10.263, 6.684, 22.512], [2.849, 8.064, 17.284], [7.82, 6.688, 22.462], [6.314, 8.896, 13.599], [6.456, 3.182, 20.986], [6.674, 2.864, 16.494], [1.206, 3.188, 20.988], [3.069, 10.352, 18.311], [7.418, 6.644, 18.875], [7.867, 1.438, 20.505], [7.604, 9.218, 15.807], [7.824, 3.186, 22.463], [4.167, 4.843, 18.398], [3.865, 8.431, 22.084], [9.115, 8.435, 22.089], [9.218, 7.697, 18.752], [6.452, 6.682, 20.987], [9.118, 4.934, 22.09], [2.571, 6.687, 22.454], [3.87, 1.432, 22.087], [0.406, 4.274, 16.502], [0.79, 8.238, 13.95], [6.454, 10.183, 20.986], [0.087, 8.437, 20.699], [9.63, 6.656, 17.065], [8.191, 4.03, 17.491], [4.662, 6.908, 14.907], [2.962, 5.393, 16.914], [9.119, 1.437, 22.09], [4.257, 8.485, 18.622], [0.088, 1.441, 20.7], [2.616, 4.932, 20.502], [1.201, 6.686, 20.983], [4.32, 6.625, 19.223], [2.348, 9.374, 14.273], [0.086, 4.936, 20.697], [7.178, 4.936, 18.556], [7.813, 8.22, 14.226], [3.639, 5.027, 14.869], [4.321, 0.704, 13.411], [7.822, 5.137, 13.236], [0.962, 2.427, 15.566], [4.82, 3.373, 15.257], [1.037, 5.082, 11.958], [6.36, 1.371, 14.98], [4.47, 1.524, 15.046], [5.974, 6.79, 16.122], [7.821, 3.771, 14.948], [7.927, 7.06, 12.581], [8.128, 3.185, 9.91], [0.771, 8.421, 16.063], [7.885, 2.021, 13.66], [9.62, 1.512, 14.847], [4.47, 10.003, 15.7], [9.972, 5.471, 14.172], [9.25, 9.39, 17.999]]}, "run_times": ["melt and quench of 2 cells with the learned potential PET-MAD, 64 runs (164 atoms): 1,983 to 5,738 s each on 4 vCPUs (AMD EPYC, Intel Xeon).", "r²SCAN relaxation, 128 runs (164 atoms): 97 to 1,461 s each on 16 vCPUs (AMD EPYC, Intel Xeon).", "HSE06 single point, 4 runs (164 atoms): 412 to 609 s each on 16 vCPUs (AMD EPYC)."]}